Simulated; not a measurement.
{"formula": "BaLa2P", "space_group": "R3m", "property": "magnetic ground state among collinear orders", "method": {"name": "r²SCAN+rVV10", "program": "dft", "known_error": "On metals with no moment on V to Ni or in an f shell in our tests, it told rightly whether a magnet has a net moment or is an antiferromagnet in 4 of 7, gave moments to 7 of 18 that have no magnetic order, and made weak magnets' moments several times too large. Its competing phases and elements may have used any of our builds. Put on one zero, their energies agreed within 0.13 meV per atom in nine of ten, but about one magnetic run in fifty ended in another state."}, "notes": ["The moments are spins alone, and a site's is that within a sphere whose radius is about 0.4 of its atom's shortest bond.", "A label such as La1 counts that element's sites, in the structure's order."], "caution": "Some of these results are doubtful; see the notes after them.", "structure": {"cell": {"a": 4.208, "c": 31.163}, "sites": [["Ba", "3a", 0, 0, 0], ["La", "3a", 0, 0, 0.2185], ["La", "3a", 0, 0, 0.4476], ["P", "3a", 0, 0, 0.8336]], "relaxed_in": "r²SCAN+rVV10", "starting_structure": "a calculated one from the Alexandria database"}, "values": {"magnetic_order": "antiferromagnetic", "kind_of_order_is_decided_in_this_method": true, "net_moment_μB_per_formula_unit": 0.0, "site_moments_μB": {"Ba": [0.04, -0.04], "La1": [0.1, -0.1], "La2": [0.12, -0.12]}, "list_of_orders": [{"order": "the ground state's order", "energy_meV_per_magnetic_atom": -5.2}, {"order": "weak moments", "energy_meV_per_magnetic_atom": 0}, {"order": "no moments", "energy_meV_per_magnetic_atom": 62}]}, "ground_state": {"method": "r²SCAN+rVV10", "program": "dft", "energy_above_hull_meV_per_atom": 85}, "notes_on_the_results": {"notes": ["By their coarse meshes of k-points, the list's energies can be several meV off.", "Spins are opposed in all of the La1–La2 pairs at 4.06 Å and in none of the La1–La1 pairs at 4.21 Å. The spins form (001) layers 3.2 to 7.1 Å apart, two up and two down. Only some starts reach its moments, and DFT often gives such a metal moments that the real one lacks, so this one's may not be real.", "This is the lowest state found from seven collinear starts. The list's distances and energies, per La, are from rougher runs with fewer k-points, on the structure relaxed from parallel spins. With the two compared states relaxed and with the full k-points, this state lies 10.7 meV per La below the state with weak moments."]}}